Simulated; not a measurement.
{"formula": "SrS2", "space_group": "I4/mcm", "property": "point defect", "of": {"defect": "As on S's site"}, "method": {"name": "r²SCAN supercell at one k-point, searched from several starting structures in PBEsol, corrected for its size, and set against HSE06's band edges", "program": "VASP 6.6.1, with our DFT code for the band edges and the permittivity, and pydefect 0.10.1 for the correction", "known_error": "Twenty-four acceptors' levels were 0.26 eV from measured ones on average, and mostly too deep; formation energies were 0.5 eV off for Schottky and Frenkel pairs, nearly all in halides, and a like calculation of neutral oxygen vacancies was 0.8 eV off."}, "notes": ["Charges from +3 to −1 were calculated, in a supercell of 48 atoms whose images lie 11.6 Å apart. There, at one mean-value k-point, away from Γ, VASP relaxed 15 defect structures with PBEsol, and then, with r²SCAN, the best at each charge that the defect held. A relaxation stops, often at its first step in the second functional, once it is predicted to gain under 4 meV more in the first or 8 meV in the second, and that gain is counted. One that runs out of steps may have up to 50 meV left. The size correction (after Kumagai and Oba) uses a static permittivity of 9.2 to 9.5 by axis.", "The remaining notes are on the crystal's structure and ground state.", "The measured crystal that matches it was made under high pressure, and may be only metastable at normal pressure.", "The gap in r²SCAN is typically 20 to 30% too narrow, by our tests."], "caution": "Some of these results are doubtful; see the notes after them.", "values": {"host_band_gap_eV": 2.35, "stable_charges": [1, 0, -1], "transition_levels": [{"charges": "+1/0", "above_valence_band_eV": 0.03, "below_conduction_band_eV": 2.32}, {"charges": "0/-1", "above_valence_band_eV": 0.8, "below_conduction_band_eV": 1.55}], "formation_energy_with_fermi_level_at_valence_band_top_eV": {"+1": 2.33, "0": 2.35, "-1": 3.15}, "formation_energy_with_fermi_level_in_mid_gap_eV": 1.98, "growth_for_these_energies": {"favours_the_defect": "most", "chemical_potentials_from_elements_at_0_K_eV": {"As": -0.57, "S": 0.0}, "in_equilibrium_with": ["the phases into which the crystal would decompose, in its place", "elemental S", "solid SrS from the Materials Project", "solid SrAsS₃ (structure by analogy)"]}, "unpaired_electrons": {"+1": null, "0": 1, "-1": 0}, "capture_of_a_carrier": {"charge_before": 0, "captures": "electron", "zero_phonon_line_eV": 1.55, "relaxation_energy_eV": 0.41, "mean_phonon_energy_meV": 29, "huang_rhys_factor": 14.1, "classical_barrier_to_nonradiative_capture_eV": 0.79, "emission_peak_if_radiative_eV": 1.14, "emission_width_at_300_K_eV": 0.36}}, "structure": {"cell": {"a": 6.128, "c": 7.683}, "sites": [["Sr", "4a", 0, 0, 0.25], ["S", "8h", 0.1218, 0.6218, 0]], "relaxed_in": "r²SCAN", "starting_structure": "a measured one from the Crystallography Open Database"}, "ground_state": {"method": "r²SCAN", "program": "our DFT code", "energy_above_hull_meV_per_atom": 22, "magnetic_order": "none"}, "notes_on_the_results": {"notes": ["Aligned by the mean electrostatic potential, HSE06's valence-band top lies 0.40 eV below r²SCAN's, and its conduction-band bottom 0.27 eV above r²SCAN's, whose gap is 1.68 eV with the supercell's settings. Unless it is said below, a deep level stays put while those edges move, so its depth changes by that edge's shift.", "At a charge of −1, it has 1 S at 2.29 Å, where S had 1 S at 2.11 Å. At a charge of 0, with one unpaired electron and 47% of the atoms' spin on one As, it has 1 S at 2.25 Å, where S had 1 S at 2.11 Å. At a charge of +1, it has 1 S at 2.22 Å, where S had 1 S at 2.11 Å.", "These energies put the crystal 22 meV per atom above its competing phases of other formulas, which is within the functional's error, so it is taken as level with them, which narrows the chemical potentials' range or fixes them.", "At a charge of 0 the defect can capture an electron from the conduction-band bottom, which frees 1.55 eV. The atoms then move, by 2.1 amu^½ Å in mass-weighted distance, and give 0.41 eV to phonons, so the emission peaks at 1.14 eV. Of that relaxation, 0.20 eV is the correction for the cell's size, mostly for the ions' polarisation beyond it. The motion and its forces are only those within the cell. By the forces that set off that motion, the phonons' mean energy is 29 meV, and so the Huang–Rhys factor is 14. That makes the band 0.26 eV wide at half its height in the cold, and 0.36 eV at 300 K. The two states' parabolas cross 0.79 eV up, which is the classical barrier to capture without light. Any error in HSE06's gap passes into these energies. Stiff modes rule the phonons' mean energy, so the Huang–Rhys factor is a lower bound. The electron is taken from its band's edge, though by this method it first traps itself in this crystal, by 0.83 eV, which would lower the zero-phonon line by as much. In our tests in GaN, this method's emission peaks were 0.15 to 0.9 eV too low.", "The spin isn't settled, since with two unpaired electrons the charge of +1 lies only about 0.01 eV higher than with none.", "These numbers aren't settled, and are only for information. With the Fermi level at the valence-band top, the formation energy came out at 3.19 eV at a charge of +2.", "The level (+1/0) lies inside r²SCAN's own valence band, and would leave the gap if it moved with that edge to HSE06's. The level (+1/0) lies so near the valence-band top that the charge +1 may not be stable. Each charge's spin was chosen at a k-point that splits degenerate levels, and in PBEsol unless another came close there, so a higher one may be the true one. Only the nearest neighbours are listed, so longer bonds may be left out.", "The remaining notes are on the crystal's structure and ground state.", "Only estimates put some other structures of this formula higher, so one may still be lower. They rest partly on a stored DFT result in ABINIT's r²SCAN, shifted by a fit to the scale of our DFT code's r²SCAN, and partly on a structure that a learned potential relaxed, and DFT didn't."]}, "run_times": {"this_property": ["Our DFT code, r²SCAN single point (6 atoms, 75 k-points): 6 s on 4 vCPUs (Intel Xeon Platinum 8259CL).", "Our DFT code, HSE06 single point with band energies (6 atoms, 75 k-points, bands at 4 k-points): 20 s on 16 vCPUs (Intel Xeon).", "Our DFT code, r²SCAN single point with band energies (6 atoms, 5×5×5 k-mesh, bands at 4 k-points): 7 s on 4 vCPUs (Intel Xeon).", "Our DFT code, r²SCAN DFPT Γ-point phonons, permittivity and Born charges with their ground state (6 atoms, 5×5×5 k-mesh, further k-points of its own for the field's response): 10 s on 16 vCPUs (AMD EPYC).", "pydefect, finite-size charge corrections, 18 runs: 1 to 3 s each on 4 vCPUs (AMD EPYC), summing to 40 s.", "Its runs, timed or not, include those on the perfect crystal, and any on an element, but not those behind its hull of competing phases."]}}